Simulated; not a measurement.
{"formula": "Rb4Cl3F", "space_group": "Cmmm", "property": "band gap", "method": {"name": "HSE06, without phonons or spin–orbit coupling, but for the values that name the coupling", "program": "dft"}, "values": {"band_gap_eV": 6.11, "gap_type": "direct", "valence_top_at": "Γ", "conduction_bottom_at": "Γ", "least_direct_gap_eV": 6.11, "band_gap_with_spin_orbit_eV": 6.1}, "structure": {"cell": {"a": 8.96, "b": 12.643, "c": 4.473}, "sites": [["Rb", "4g", 0.2257, 0, 0], ["Rb", "4j", 0, 0.2327, 0.5], ["Cl", "2c", 0.5, 0, 0.5], ["Cl", "4e", 0.25, 0.25, 0], ["F", "2d", 0, 0, 0.5]], "relaxed_in": "r²SCAN+rVV10", "starting_structure": "a calculated one from the Alexandria database"}, "ground_state": {"method": "r²SCAN+rVV10", "program": "dft", "energy_above_hull_meV_per_atom": 46, "band_gap_eV": 5.27, "magnetic_order": "none"}, "notes_on_the_results": {"notes": ["The gap with spin–orbit coupling is HSE06's, less the 0.01 eV that the coupling takes from the gap in r²SCAN on this structure."], "on_the_method": {"known_error": "In our tests on 19 halides to which it gave over 6 eV, HSE06 was 2 eV narrower than the measured gap on average."}}, "run_times": {"this_property": ["HSE06 single point with band energies (8 atoms, 45 k-points, bands at 6 k-points): 16 s on 16 vCPUs (Intel Xeon).", "r²SCAN single point, 2 runs (8 atoms): 8 s (45 k-points) and 17 s (144 k-points) on 4 vCPUs (Intel Xeon).", "r²SCAN single point with band energies, 2 runs (8 atoms, 45 k-points): 10 s (bands at 4 k-points) and 17 s (bands at 63 k-points) on 4 vCPUs (Intel Xeon).", "r²SCAN+SOC single point with band energies (8 atoms, 45 k-points, with a search for the band edges over many further k-points): 4 s on 16 vCPUs (AMD EPYC).", "Together these used 8.8 vCPU-minutes.", "Of these, the runs added for a study of the band edges with spin–orbit coupling (methods run: r²SCAN, r²SCAN+SOC) used 4.5 vCPU-minutes.", "A calculation may also rest on runs that weren't added for it."]}}